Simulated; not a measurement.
{"formula": "GaSe", "space_group": "R3m", "property": "point defect", "of": {"defect": "Ga vacancy", "site": ["Ga", "3a", 0, 0, 0.1009]}, "method": {"name": "r²SCAN+rVV10 supercell at one k-point, searched from several starting structures in PBEsol, corrected for its size, and set against HSE06's band edges, with the energies of the states that are stable or nearly so from a larger supercell of 128 atoms", "program": "VASP 6.6.1, with our DFT code for the band edges and the permittivity, and pydefect 0.10.1 for the correction", "known_error": "This sort of defect wasn't checked systematically, but donors' levels deeper than 0.1 eV were 0.4 eV from measured ones on average, and anion vacancies' 0.6 eV; formation energies were 0.5 eV off for Schottky and Frenkel pairs, nearly all in halides, and a like calculation of neutral oxygen vacancies was 0.8 eV off; those tests had no larger supercell."}, "notes": ["Two or more of the vacancy's holes can bond the anions around it in many ways, and the search began from few of those. In our tests on cations' vacancies a wider one lowered some states by over 1 eV, and changed the stable charges of 25 of 38, mostly by adding a positive one low in the gap. So at the charges that hold that many holes the energy may be too high, and a stable charge or a level may be missing or wrong.", "The remaining notes are on the crystal's structure and ground state.", "The gap in r²SCAN+rVV10 is typically 20 to 30% too narrow, by our tests."], "caution": "Some of these results are doubtful; see the notes after them.", "values": {"host_band_gap_eV": 1.84, "stable_charges": [0, -1, -2, -3], "further_charges_may_be_stable": true, "transition_levels": [{"charges": "0/-1", "above_valence_band_eV": 0.06, "below_conduction_band_eV": 1.78, "kind": "shallow acceptor"}, {"charges": "-1/-2", "above_valence_band_eV": 1.47, "below_conduction_band_eV": 0.37}, {"charges": "-2/-3", "above_valence_band_eV": 1.59, "below_conduction_band_eV": 0.25}], "formation_energy_with_fermi_level_at_valence_band_top_eV": {"0": 2.3, "-1": 2.36, "-2": 3.83, "-3": 5.42}, "formation_energy_with_fermi_level_in_mid_gap_eV": 1.44, "growth_for_these_energies": {"favours_the_defect": "most", "chemical_potentials_from_elements_at_0_K_eV": {"Ga": -0.59}, "in_equilibrium_with": ["solid Ga₂Se₃ from the Materials Project"]}, "opposite_growth": {"chemical_potentials_from_elements_at_0_K_eV": {"Ga": 0.0}, "in_equilibrium_with": ["elemental Ga"], "adds_to_formation_energy_eV": 0.59}, "unpaired_electrons": {"-1": 0, "-2": 1, "-3": 0}, "capture_of_a_carrier": {"charge_before": -2, "captures": "hole", "zero_phonon_line_eV": 1.47, "relaxation_energy_eV": 0.31, "mean_phonon_energy_meV": 11, "huang_rhys_factor": 29.7, "classical_barrier_to_nonradiative_capture_eV": 1.07, "emission_peak_if_radiative_eV": 1.16, "emission_width_at_300_K_eV": 0.3}}, "structure": {"cell": {"a": 3.755, "c": 24.09}, "sites": [["Ga", "3a", 0, 0, 0], ["Ga", "3a", 0, 0, 0.1009], ["Se", "3a", 0, 0, 0.2853], ["Se", "3a", 0, 0, 0.4823]], "relaxed_in": "r²SCAN+rVV10", "starting_structure": "a calculated one from the Materials Project"}, "ground_state": {"method": "r²SCAN+rVV10", "program": "our DFT code", "energy_above_hull_meV_per_atom": 0, "magnetic_order": "none"}, "notes_on_the_results": {"notes": ["Charges from +3 to −3 were calculated, in a supercell of 48 atoms whose images lie 11.2 Å apart. There, at one mean-value k-point, away from Γ, VASP relaxed 36 defect structures with PBEsol, and then, with r²SCAN+rVV10, the best at each charge that the defect held. A relaxation stops, often at its first step in the second functional, once it is predicted to gain under 4 meV more in the first or 8 meV in the second, and that gain is counted. One that runs out of steps may have up to 50 meV left. The size correction (after Kumagai and Oba) uses a static permittivity of 6.1 to 10.4 by axis. Each of two sites of Ga had its own search through the charges. The numbers here are for the site Ga2, on which the defect costs least in r²SCAN+rVV10, to within 0.1 eV, in mid-gap.", "Aligned by the mean electrostatic potential, HSE06's valence-band top lies 0.18 eV below r²SCAN+rVV10's, and its conduction-band bottom 0.26 eV above r²SCAN+rVV10's, whose gap is 1.40 eV with the supercell's settings. Unless it is said below, a deep level stays put while those edges move, so its depth changes by that edge's shift.", "With r²SCAN+rVV10, VASP also relaxed the states that are stable or nearly so in a larger supercell, of 128 atoms whose images lie 15.0 Å apart, and corrected them likewise. That changed their energies by +0.14 eV at −1, +0.19 eV at −2 and +0.29 eV at −3. The results include those changes, while the structures, the relaxation that follows a capture and any other state's energy are the first cell's. Counting from the valence-band top, the first cell alone gave (0/−1) shallow, about 0.061 eV from the valence-band top by a hydrogen-like model; (−1/−2) at 1.42 eV; (−2/−3) at 1.49 eV. A still larger cell might move the formation energy by up to as much again, either way.", "The level (0/−1) is shallow: no deeper state of its hole was found by a search that began in PBEsol, and a hydrogen-like model with a calculated band mass of 0.34 free-electron masses binds it by roughly 0.061 eV.", "At a charge of −1, its nearest Ga (at first 2.43 Å away) moves about 0.85 Å inwards, and its 3 nearest Se (at first 2.46 Å away) move by up to 0.1 Å outwards and 0.5 Å inwards. At a charge of −2, with one unpaired electron and 32% of the atoms' spin on one Ga, one Ga atom nearby moves 1.0 Å, to lie between two empty sites, and then has 6 Se at 2.83 to 3.13 Å. At a charge of −3, one Ga atom nearby moves 1.0 Å, to lie between two empty sites, and then has 6 Se at 2.97 to 3.39 Å.", "At a charge of −2 the defect can capture a hole from the valence-band top, which frees 1.47 eV. The atoms then move, by 8.4 amu^½ Å in mass-weighted distance, and give 0.31 eV to phonons, so the emission peaks at 1.16 eV. Of that relaxation, 0.07 eV is the correction for the cell's size, mostly for the ions' polarisation beyond it. The motion and its forces are only those within the cell. By the forces that set off that motion, the phonons' mean energy is 11 meV, and so the Huang–Rhys factor is 30. That makes the band 0.14 eV wide at half its height in the cold, and 0.30 eV at 300 K. The two states' parabolas cross 1.1 eV up, which is the classical barrier to capture without light. Any error in HSE06's gap passes into these energies. Stiff modes rule the phonons' mean energy, so the Huang–Rhys factor is a lower bound. In our tests in GaN, this method's emission peaks were 0.15 to 0.9 eV too low.", "That near the conduction-band bottom, and at so high a charge, (−2/−3) may not lie in the gap at all, given the error of the correction for the cell's size.", "The levels on the other site are only for information, and are from r²SCAN+rVV10's energies in the first supercell, counted from HSE06's valence-band top. On Ga1 it costs 0.04 eV more in mid-gap, and has (0/−1) shallow, about 0.061 eV from the valence-band top by a hydrogen-like model; (−1/−2) at 1.37 eV; (−2/−3) at 1.50 eV.", "With the Fermi level less than 0.04 eV below the conduction-band bottom its energy is below zero, so it would form until it had pushed the Fermi level back.", "The size correction reaches 2.3 eV in the first supercell, so the energy at a charge of −3 is less sure. The level (−2/−3) lies inside r²SCAN's own conduction band, and would leave the gap if it moved with that edge to HSE06's. The charge −2 is stable by only 0.06 eV, which is within this method's error, so it may not be stable at all. Only the nearest neighbours are listed, so longer bonds may be left out. An element's sites are numbered in the order in which the structure lists them."]}, "run_times": {"this_property": ["Our DFT code, r²SCAN single point, 2 runs (4 atoms): 5 s (100 k-points) and 12 s (400 k-points) on 4 vCPUs.", "Our DFT code, r²SCAN single point with band energies, 4 runs (4 atoms): from 7 s (100 k-points, bands at 25 k-points) to 11 s (100 k-points, bands at 80 k-points) on 4 vCPUs, summing to 36 s.", "Our DFT code, HSE06 single point with band energies (4 atoms, 196 k-points, bands at 2 k-points): 23 s on 16 vCPUs (AMD EPYC).", "Our DFT code, r²SCAN DFPT Γ-point phonons, permittivity and Born charges with their ground state (4 atoms, 256 k-points, 864-point k-mesh for the density and further k-points of its own for the field's response): 31 s on 16 vCPUs (AMD EPYC).", "pydefect, finite-size charge corrections, 43 runs: 2 to 3 s each on 4 vCPUs, summing to 98 s.", "Its runs, timed or not, include those on the perfect crystal, and any on an element, but not those behind its hull of competing phases."]}}